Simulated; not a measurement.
{"formula": "LiMnP", "space_group": "P4/nmm", "property": "magnetic ground state among collinear orders", "method": {"name": "r²SCAN", "program": "dft", "known_error": "On insulators without a U in our tests, it told rightly whether a magnet has a net moment or is an antiferromagnet in 124 of 135, missed measured ordered moments by 0.4 μB on average, and gave an order to 9 of 22 that really have none. Its competing phases and elements may have used any of our builds. Put on one zero, their energies agreed within 0.13 meV per atom in nine of ten, but about one magnetic run in fifty ended in another state."}, "notes": ["The moments are spins alone, and a site's is that within a sphere whose radius is about 0.4 of its atom's shortest bond."], "caution": "Some of these results are doubtful; see the notes after them.", "structure": {"origin_choice": 2, "cell": {"a": 3.899, "c": 6.225}, "sites": [["Li", "2c", 0.25, 0.25, 0.3583], ["Mn", "2a", 0.75, 0.25, 0], ["P", "2c", 0.25, 0.25, 0.7695]], "relaxed_in": "r²SCAN", "starting_structure": "a calculated one from the Materials Project"}, "values": {"magnetic_order": "antiferromagnetic", "kind_of_order_is_decided_in_this_method": true, "net_moment_μB_per_formula_unit": 0.0, "site_moments_μB": {"Mn": [3.55, -3.55]}, "list_of_orders": [{"order": "the ground state's order (spins opposed in all of the Mn–Mn pairs at 2.76 Å, none at 3.90 Å and none at 6.22 Å)", "energy_meV_per_magnetic_atom": -514}, {"order": "spins opposed in all of the Mn–Mn pairs at 2.76 Å, none at 3.90 Å and all at 6.22 Å", "energy_meV_per_magnetic_atom": -511}, {"order": "spins opposed in half of the Mn–Mn pairs at 2.76 Å, all at 3.90 Å and all at 6.22 Å", "energy_meV_per_magnetic_atom": -346}, {"order": "spins opposed in half of the Mn–Mn pairs at 2.76 Å, half at 3.90 Å and all at 6.22 Å", "energy_meV_per_magnetic_atom": -262}, {"order": "parallel spins", "energy_meV_per_magnetic_atom": 0}]}, "ground_state": {"method": "r²SCAN", "program": "dft", "energy_above_hull_meV_per_atom": 8}, "notes_on_the_results": {"notes": ["By their coarse meshes of k-points, the list's energies can be several meV off.", "The crystal lies 8 meV per atom above another structure of this formula, one from the Materials Project in space group P4/nmm too but with its atoms arranged differently.", "Spins are opposed in all of the Mn–Mn pairs at 2.76 Å and in none at 3.90 Å. The spins form alternating (100) layers, 1.9 Å apart.", "This is the lowest state found from 29 collinear starts. The list's distances and energies, per Mn, are from rougher runs with fewer k-points, on one structure close to the final one. With the two compared states relaxed and with the full k-points, this state lies 431 meV per Mn below parallel spins. The list leaves out further states, from +5.8 up. In the list, the states at −262 and 0 are metals.", "Without a U, the gap in r²SCAN of a compound with moments on an open d shell can be several times too narrow."]}}